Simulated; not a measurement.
{"formula": "Y2MnGa6", "space_group": "Fm-3m", "property": "electric field gradients and quadrupole couplings", "method": {"name": "r²SCAN", "program": "dft", "known_error": "In our tests on 74 crystals, none a known magnet or with a U, 83 quadrupole couplings lay typically 10% from the measured ones, but small ones can be far off, and in four salts with nearly degenerate d orbitals Fe's Mössbauer splittings were mostly 1.6 to 3 times too large."}, "notes": ["The gradients are for atoms at rest. Vzz is the tensor's principal value of largest size. A coupling is the size of eQVzz/h, for the isotope's tabulated quadrupole moment Q (Stone, IAEA, INDC(NDS)-0833, 2021).", "The gradients are those of the magnetic state, whose order, uneven filling of the orbitals or slight distortion can give a site a gradient or an asymmetry that the structure's symmetry forbids. Where it makes a site's atoms differ, the largest is given. An NQR line leaves out the hyperfine field of that order, which would split it.", "The remaining notes are on the crystal's structure and ground state.", "r²SCAN can give a metal moments that are too large, or that the real one lacks, and can choose the wrong order."], "structure": {"cell": {"a": 8.722}, "sites": [["Y", "8c", 0.25, 0.25, 0.25], ["Mn", "4a", 0, 0, 0], ["Ga", "24e", 0.2834, 0, 0]], "relaxed_in": "r²SCAN", "starting_structure": "a calculated one from the Alexandria database"}, "values": {"sites": {"Y": {"Vzz_1e21_V_per_m2": 0.0}, "Mn": {"Vzz_1e21_V_per_m2": 0.0}, "Ga": {"Vzz_1e21_V_per_m2": -1.45, "asymmetry": 0.0, "Vzz_axis": "along ⟨100⟩ (towards a neighbouring Mn)", "isotope": "69Ga", "quadrupole_coupling_size_MHz": 5.98, "highest_NQR_line_MHz": 2.99}}}, "ground_state": {"method": "r²SCAN", "program": "dft", "energy_above_hull_meV_per_atom": 0, "magnetic_order": "ferromagnetic"}, "notes_on_the_results": {"notes": ["Among the atoms of Ga, Vzz lies along 3 different directions.", "By Löwdin's projections, Ga's p orbital along the axis of Vzz holds 0.75 electrons, and the two across it 0.75 each on average. These counts move charge from anions to cations, so they compare only between sites with like neighbours, and to about 0.03 electron. In our tests an imbalance of under 0.2 electron followed the gradient poorly."]}, "run_times": {"this_property": ["r²SCAN single point with electric field gradients, 2 runs (9 atoms, spin-polarised): 14 s (11×11×11 k-mesh) and 23 s (13×13×13 k-mesh) on 16 vCPUs (AMD EPYC).", "r²SCAN single point (9 atoms, 8×8×8 k-mesh, spin-polarised): 23 s on 4 vCPUs (AMD EPYC).", "Together these used 11 vCPU-minutes."]}}